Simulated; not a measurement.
{"formula": "Ba2Ta2O7", "space_group": "Cmcm", "property": "lattice thermal conductivity", "of": {"temperature_K": 300}, "method": {"name": "the phonons' Boltzmann equation with three-phonon, four-phonon and isotope scattering, and wave-like tunnelling between branches, on forces from r²SCAN", "program": "Our DFT code, phono3py 4.13 and FourPhonon 1.3, with our own scripts for the force constants", "known_error": "In our test of r²SCAN near 300 K on 44 crystals that are bonded in three dimensions, it lay typically 13% above single crystals' measured values and 50% above polycrystals', and one in ten was off by a factor of 2."}, "notes": ["The crystal is taken as perfectly ordered, and any mixing of its elements on one kind of site, as in a solid solution, would usually lower the conductivity, and greatly if their masses differ widely.", "The conductivity is a mean over directions, for the perfect lattice as it is at 0 K, whether or not that survives to this temperature.", "The force constants were fitted to the forces in 64 randomly displaced supercells, with Born charges found by perturbation theory in our DFT code with r²SCAN.", "The strongest bonds set the cubic forces' share, which says little of a loosely held atom.", "The carriers' medians are weighted by the heat that each mode carries, and that of the free path needn't be the product of the other two. These medians follow whichever modes still carry the heat, so more scattering can raise them.", "Branches are counted from the lowest at each wavevector.", "The phonons' mesh has 270 wavevectors, and a listed mode's share of the heat is that of all its equivalent wavevectors together. The modes nearest Γ also stand for the longer waves that the mesh misses, so their shares, and those of the lowest frequencies, depend on the mesh.", "Tunnelling between branches is in the conductivity, and is left out of the shares of the heat and of the medians.", "The grains' walls are taken to scatter every phonon.", "An element's sites are numbered in the order in which the structure lists them.", "Wavevectors q are in the reciprocal axes of the conventional cell. After ≡ comes the shortest equivalent one.", "The values leave out spin–orbit coupling.", "The remaining notes are on the crystal's structure and ground state.", "In a wide-gap oxide of Ti, V, Nb, Ta, Mo or W, the gap in r²SCAN is typically 0 to 15% below the measured edge of absorption, by our tests."], "caution": "Some of these results are doubtful; see the notes after them.", "structure": {"cell": {"a": 4.042, "b": 27.365, "c": 5.882}, "sites": [["Ba", "4c", 0, 0.2962, 0.25], ["Ba", "4c", 0, 0.5528, 0.25], ["Ta", "4c", 0, 0.1614, 0.25], ["Ta", "4c", 0, 0.9436, 0.25], ["O", "4a", 0, 0, 0], ["O", "4c", 0, 0.45, 0.25], ["O", "4c", 0, 0.6518, 0.25], ["O", "8f", 0, 0.1012, 0.5022], ["O", "8f", 0, 0.2071, 0.022]], "relaxed_in": "r²SCAN", "starting_structure": "a calculated one from the Materials Project"}, "values": {"conductivity_W_per_m_K": 3.5, "conductivity_by_axis_W_per_m_K": null, "isotopically_pure_conductivity_W_per_m_K": 3.5, "conductivity_in_100_nm_grains_W_per_m_K": 2.8, "frequency_below_which_heat_is_carried_in_100_nm_grains_cm-1": {"50%": 112, "90%": 358}, "percent_of_heat_by_the_lowest_three_branches_in_100_nm_grains": 20, "lattice_thermal_diffusivity_mm2_per_s": 1.5, "isochoric_heat_capacity_MJ_per_m3_K": 2.24, "heat_carriers": {"median_free_path_nm": 7.5, "median_speed_km_per_s": 2.6, "median_lifetime_ps": 3.3, "percent_of_heat_capacity_that_carries_half_the_heat": 2.4}, "frequency_below_which_heat_is_carried_cm-1": {"50%": 89, "90%": 328}, "percent_of_heat_by_frequency_cm-1": {"0 to 50": 31, "50 to 100": 26, "100 to 150": 15, "150 to 200": 9, "200 to 250": 4, "250 to 300": 3, "300 to 350": 5, "350 to 400": 4, "over 400": 5}, "percent_of_heat_by_branch": {"1": 8, "2": 19, "3": 7, "4": 6, "5": 3, "6": 2, "7 to 66": 57}, "modes_that_carry_the_most_heat": [{"branch": 2, "at": "q = (0, 1/3, 0)", "equivalent_wavevectors": 2, "frequency_cm-1": 11, "speed_km_per_s": 2.8, "lifetime_ps": 550, "percent_of_heat": 8.4}, {"branch": 9, "at": "q = (1/9, 1/3, 1/5)", "equivalent_wavevectors": 8, "frequency_cm-1": 89, "speed_km_per_s": 5.2, "lifetime_ps": 5.8, "percent_of_heat": 3.3}, {"branch": 3, "at": "q = (0, 1/3, 0)", "equivalent_wavevectors": 2, "frequency_cm-1": 15, "speed_km_per_s": 3.5, "lifetime_ps": 120, "percent_of_heat": 2.9}, {"branch": 2, "at": "q = (0, 1/3, 1/5)", "equivalent_wavevectors": 4, "frequency_cm-1": 41, "speed_km_per_s": 2.9, "lifetime_ps": 22, "percent_of_heat": 2.7}, {"branch": 9, "at": "q = (1/9, 0, 1/5)", "equivalent_wavevectors": 4, "frequency_cm-1": 89, "speed_km_per_s": 5.4, "lifetime_ps": 6.3, "percent_of_heat": 2.0}, {"branch": 2, "at": "q = (0, 2/3, 0)", "equivalent_wavevectors": 2, "frequency_cm-1": 22, "speed_km_per_s": 2.3, "lifetime_ps": 140, "percent_of_heat": 1.9}, {"branch": 1, "at": "q = (1/9, 1/3, 0)", "equivalent_wavevectors": 4, "frequency_cm-1": 28, "speed_km_per_s": 2.6, "lifetime_ps": 24, "percent_of_heat": 1.9}, {"branch": 2, "at": "q = (0, 0, 1/5)", "equivalent_wavevectors": 2, "frequency_cm-1": 40, "speed_km_per_s": 3.0, "lifetime_ps": 23, "percent_of_heat": 1.7}], "heat_capacity_weighted_anharmonic_linewidth_percent_of_frequency": 2.9, "cubic_forces_at_classical_thermal_displacements_percent_of_harmonic": 15, "four_phonon_percent_of_heat_carrying_phonons_scattering": 7, "tunnelling_percent_of_conductivity": 14}, "ground_state": {"method": "r²SCAN", "program": "our DFT code", "energy_above_hull_meV_per_atom": 14, "magnetic_order": "none"}, "notes_on_the_results": {"notes": ["The values by direction aren't settled, since the mesh of phonons is too coarse for them.", "The conductivity would be 7% higher without four-phonon scattering, and 2% lower in the relaxation-time approximation.", "Tunnelling isn't calculated again for the mean values without four-phonon scattering, with one isotope of each element and in grains, but is held at 0.50 W/(m K).", "By the fitted force constants, the lowest optical mode at Γ is 22 cm⁻¹, moving the atoms mostly along c, with 51% of its kinetic energy on Ba (36% on Ba1 and 15% on Ba2), 33% on O (14% on O4) and 17% on Ta; and the lowest mode of the waves that double the cell, at the zone-boundary point q = (1, 0, 0) ≡ (0, 1, 0), is 22 cm⁻¹, moving the atoms mostly along c, with 40% of its kinetic energy on Ta (33% on Ta2), 34% on Ba (34% on Ba2) and 26% on O (12% on O4). Under 40 cm⁻¹ the fit can be off by tens of cm⁻¹, and can hide a weak instability.", "A separate calculation of its harmonic spectrum, by frozen waves, found no imaginary mode at its own wavevectors.", "The remaining notes are on the crystal's structure and ground state.", "Only estimates put some other structures of this formula higher, so one may still be lower. They rest partly on a stored DFT result in VASP's r²SCAN, shifted by a fit to the scale of our DFT code's r²SCAN, and partly on a structure that a learned potential relaxed, and DFT didn't."]}, "run_times": {"this_property": ["Drawing of randomly displaced supercells: 2 s on 4 vCPUs (Intel Xeon).", "Our DFT code, r²SCAN single point, 54 runs: from 8 s (66 atoms, 4 k-points) to 41 s (110 atoms, 6 k-points) on 16 vCPUs (AMD EPYC), summing to 13 min.", "Our DFT code, r²SCAN single point, 14 runs: from 17 s to 30 s (both of those: 88 atoms, 2 k-points) on 4 vCPUs (AMD EPYC), summing to 5.7 min.", "Our DFT code, r²SCAN DFPT permittivity and Born charges with their ground state (22 atoms, 40 k-points, further k-points of its own for the field's response): 21 s on 16 vCPUs (AMD EPYC).", "phono3py and FourPhonon, phonon Boltzmann transport with three-phonon scattering and randomly sampled four-phonon processes, after a fit of force constants to given forces (22 atoms, 270 three-phonon q-points): 6.4 min on 16 vCPUs (AMD EPYC).", "Together these used 5.6 vCPU-hours."]}}